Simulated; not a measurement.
{"formula": "AuGeSb2", "space_group": "I-42d", "property": "relaxed structure and formation energy", "method": {"name": "r²SCAN+rVV10", "program": "dft"}, "notes": ["A learned potential took the relaxation's first steps, and DFT finished it. No distortion of lower symmetry was looked for, except any that an order of spins or orbitals brings, so the crystal may be unstable against one.", "The values with spin–orbit coupling rest on a further run, with no atom moved. All the others leave it out.", "The hull is built from a list of measured and predicted phases of these elements, in the same method. Most of those were relaxed by a learned potential and then loosely by DFT, which in a few left the potential's cell as it was.", "In our tests the cohesive energies of 22 transition metals missed by 0.4 eV per atom on average, and a compound carries its elements' errors in proportion.", "The states at the Fermi level are averaged over about 0.1 eV.", "The formation energy is relative to fcc Au, diamond Ge and rhombohedral Sb.", "Our list of phases has no other structure of this formula, so none was compared."], "structure": {"cell": {"a": 6.211, "c": 11.985}, "sites": [["Au", "4a", 0, 0, 0], ["Ge", "4b", 0, 0, 0.5], ["Sb", "8d", 0.2481, 0.25, 0.125]], "relaxed_in": "r²SCAN+rVV10", "before_relaxation": {"source": "a calculated one from the Alexandria database", "space_group": "I-42d", "cell": {"a": 6.316, "c": 12.198}, "sites": [["Au", "4a", 0, 0, 0], ["Ge", "4b", 0, 0, 0.5], ["Sb", "8d", 0.2474, 0.25, 0.125]]}}, "values": {"formation_energy_eV_per_atom": 0.089, "energy_above_hull_meV_per_atom": 130, "cohesive_energy_eV_per_atom": 3.28, "band_gap_eV": 0.0, "states_at_fermi_level_per_eV_per_atom": 0.42, "unenhanced_sommerfeld_coefficient_mJ_per_K2_per_mol_of_atoms": 0.99, "density_g_per_cm3": 7.37, "volume_Å3_per_atom": 28.89, "magnetic_order": "none", "formation_energy_with_spin_orbit_eV_per_atom": 0.083, "band_gap_with_spin_orbit_eV": 0.0, "states_at_fermi_level_with_spin_orbit_per_eV_per_atom": 0.42, "dimensions_of_bonding": 3, "is_polar": false, "nearest_neighbours_Å": {"Au–Sb": 2.65, "Ge–Sb": 2.67}, "neighbours": {"Au": "4 Sb at 2.65 Å [tetrahedron]", "Ge": "4 Sb at 2.67 Å [tetrahedron]", "Sb": "2 Au at 2.65 Å and 2 Ge at 2.67 Å"}, "lowest_mixture_of_other_formulas": [{"formula": "AuSb2", "space_group": "Pa-3", "share_of_atoms": 0.75, "formation_energy_eV_per_atom": -0.055, "structure_is_from": "the Materials Project"}, {"formula": "Ge", "share_of_atoms": 0.25}], "energy_above_that_mixture_meV_per_atom": 130}, "notes_on_the_results": {"notes": ["No moments survive from a start with parallel spins."], "on_the_method": {"known_error": "On compounds with a large volume per atom in our tests, it missed measured formation enthalpies by 0.06 eV per atom and volumes by 1.7% on average. Its competing phases and elements may have used any of our builds. Put on one zero, their energies agreed within 0.13 meV per atom in nine of ten, but about one magnetic run in fifty ended in another state."}}, "run_times": {"relaxation_and_ground_state": ["The learned potential PET-MAD, first guess at the structure, which DFT may not use (8 atoms): 14 s on 4 vCPUs (Intel Xeon).", "r²SCAN+rVV10 single point, 4 runs (8 atoms): from 10 s (36 k-points, spin-polarised) to 20 s (432 k-points) on 4 vCPUs, summing to 52 s.", "r²SCAN+rVV10 relaxation, 2 runs (8 atoms, 5 steps): 11 s (200 k-points) and 16 s (432 k-points) on 16 vCPUs (AMD EPYC).", "r²SCAN+rVV10 single point with band energies (8 atoms, 200 k-points, bands at 112 k-points): 13 s on 16 vCPUs (AMD EPYC).", "r²SCAN+rVV10 single point with density of states (8 atoms, 75 k-points, 600-point k-mesh for the density of states): 21 s on 4 vCPUs (Intel Xeon).", "r²SCAN+rVV10+SOC single point with density of states (8 atoms, 75 k-points, 600-point k-mesh for the density of states): 23 s on 16 vCPUs (AMD EPYC).", "Together these used 23 vCPU-minutes."]}}